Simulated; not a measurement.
{"formula": "La3Mg7Al4", "space_group": "C2/m", "property": "electric field gradients and quadrupole couplings", "method": {"name": "r²SCAN", "program": "dft", "known_error": "In our tests on 74 crystals, 83 quadrupole couplings of various elements lay typically 10% from the measured ones, and within 25% four times in five, though small ones can be far off."}, "notes": ["The gradients are for atoms at rest. Vzz is the tensor's principal value of largest size. A coupling is the size of eQVzz/h, for the isotope's tabulated quadrupole moment Q (Stone, IAEA, INDC(NDS)-0833, 2021). A site's number counts its element's sites in the structure's order."], "structure": {"cell": {"a": 17.457, "b": 4.724, "c": 10.418, "beta": 125.8}, "sites": [["La", "2a", 0, 0, 0], ["La", "4i", 0.2971, 0, 0.2878], ["Mg", "2c", 0, 0, 0.5], ["Mg", "4i", 0.1591, 0, 0.4276], ["Mg", "4i", 0.3298, 0, 0.9825], ["Mg", "4i", 0.4955, 0, 0.6946], ["Al", "4i", 0.1273, 0, 0.843], ["Al", "4i", 0.3479, 0, 0.7326]], "relaxed_in": "r²SCAN", "starting_structure": "a calculated one from the Alexandria database"}, "values": {"sites": {"La1": {"Vzz_1e21_V_per_m2": -5.67, "asymmetry": 0.23, "isotope": "139La", "quadrupole_coupling_size_MHz": 28.3, "highest_NQR_line_MHz": 6.02}, "La2": {"Vzz_1e21_V_per_m2": 8.7, "asymmetry": 0.08, "isotope": "139La", "quadrupole_coupling_size_MHz": 43.3, "highest_NQR_line_MHz": 9.28}, "Mg1": {"Vzz_1e21_V_per_m2": -0.61, "asymmetry": 0.03, "isotope": "25Mg", "quadrupole_coupling_size_MHz": 2.93, "highest_NQR_line_MHz": 0.879}, "Mg2": {"Vzz_1e21_V_per_m2": 0.91, "asymmetry": 0.67, "isotope": "25Mg", "quadrupole_coupling_size_MHz": 4.37, "highest_NQR_line_MHz": 1.22}, "Mg3": {"Vzz_1e21_V_per_m2": 0.58, "asymmetry": 0.3, "isotope": "25Mg", "quadrupole_coupling_size_MHz": 2.77, "highest_NQR_line_MHz": 0.818}, "Mg4": {"Vzz_1e21_V_per_m2": -0.87, "asymmetry": 0.1, "isotope": "25Mg", "quadrupole_coupling_size_MHz": 4.18, "highest_NQR_line_MHz": 1.25}, "Al1": {"Vzz_1e21_V_per_m2": 2.12, "asymmetry": 0.38, "Vzz_axis": "at 69° to its shortest bond (to Mg)", "isotope": "27Al", "quadrupole_coupling_size_MHz": 7.51, "highest_NQR_line_MHz": 2.19}, "Al2": {"Vzz_1e21_V_per_m2": 0.97, "asymmetry": 0.74, "Vzz_axis": "at 21° to its shortest bond (to Mg)", "isotope": "27Al", "quadrupole_coupling_size_MHz": 3.43, "highest_NQR_line_MHz": 0.947}}}, "ground_state": {"method": "r²SCAN", "program": "dft", "energy_above_hull_meV_per_atom": 44, "magnetic_order": "none"}, "notes_on_the_results": {"notes": ["By Löwdin's projections, Al1's p orbital along the axis of Vzz holds 1.01 electrons, and the two across it 1.11 each on average; Al2's p orbital along the axis of Vzz holds 1.06 electrons, and the two across it 1.08 each on average. These counts move charge from anions to cations, so they compare only between sites with like neighbours, and to about 0.03 electron. In our tests an imbalance of under 0.2 electron followed the gradient poorly.", "At La1, La2, Mg1, Mg2, Mg3 and Mg4, a coarser mesh of k-points may change the gradient by up to a quarter, or by 0.04 × 10²¹ V/m² where it is small."]}, "run_times": {"this_property": ["r²SCAN single point with electric field gradients, 2 runs (14 atoms): 17 s (288 k-points) and 31 s (648 k-points) on 16 vCPUs (AMD EPYC).", "r²SCAN single point (14 atoms, 288 k-points): 17 s on 16 vCPUs (AMD EPYC).", "Together these used 17 vCPU-minutes."]}}